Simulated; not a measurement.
{"molecule": "HfCp2(OH)2", "what": "The cross section and rate for the ionisation of bis(cyclopentadienyl)dihydroxohafnium by electrons, with its polarisability, in the gas", "formula": "C10H12HfO2", "ligands": {"Cp": "cyclopentadienyl", "OH": "hydroxo"}, "about": "Each species is calculated as one molecule in vacuum, in its lowest form found. Molecules are chosen to fill series, and some have never been made.", "series": ["The ions of Hf(OH)2X2, in the gas", "The ions of HfCp2X2, in the gas", "The ions of HfCpₙ(OH)2, in the gas", "The ions of HfCp₄₋ₙ(OH)ₙ, in the gas", "The ions of HfCp2(OH)ₙ, in the gas"], "method": {"structure": "The lowest form found of the neutral, a singlet, from starts that the learned potential OrbMol-v2 proposed. It was relaxed in ωB97X-D3(BJ), in PySCF.", "cross_section": "The binary-encounter-Bethe (BEB) model of Kim and Rudd (Phys. Rev. A 50, 3954), a formula with no fitted constant, on the binding and kinetic energies of Hartree–Fock orbitals from PySCF 2.15.1. Those are in def2-TZVP. The level with the largest share (99%) of the orbital that ωB97X-D3(BJ)'s ion lacks is moved to ωB97M-V's vertical ionisation energy, as is any that lies above that, and the others keep Hartree–Fock's energies, which are often too deep. The rates depend strongly on those levels, so they're rougher than the peak. It's the total over all the ions that a collision gives, but leaves out excitation followed by autoionisation. Orbitals of like energies are listed together. Atoms beyond Ne have that basis uncontracted, and SBKJC core potentials, after Huo and Kim (Chem. Phys. Lett. 319, 576). Ionisation from those cores is left out.", "on_G₀W₀'s_levels": "The same sum, on ωB97X-D3(BJ)'s orbitals in that basis, with their binding energies from PySCF's G₀W₀ (density-fitted, by analytic continuation), and with no level moved. Each estimates a band of the photoelectron spectrum, without spin–orbit coupling, though beyond about 20 eV a real band often breaks up into satellites. Levels that DFT puts deeper than 40 eV only keep DFT's energies, and are marked so. A level's make-up is Löwdin's, in the free atoms' orbitals.", "dipole_and_polarisability": "ωB97M-V without its VV10 term, in PySCF, with all electrons in x2c-TZVPPall and diffuse functions. The polarisability is the electronic part alone, from the dipole in small static fields."}, "checks_against_measurements": ["On 1 measured peak cross section of a transition metal's compound, BEB on Hartree–Fock's levels is off by 0.30 Å² (2.0%), but that is too few to judge. BEB on G₀W₀'s levels is off by 9.7%.", "The rates, and the cross sections away from the peak, aren't checked.", "On 23 measured first photoelectron bands of transition metals' compounds (mostly closed shells), G₀W₀ is off by a mean of 0.25 eV (2.6%) and at most 0.7 eV, which passes the limit of 5% that was set beforehand. Their deeper levels aren't checked.", "On 16 measured polarisabilities (of hydrides, halides, three metallocenes and OsO4), ωB97M-V is off by a mean of 0.31 Å³ (3.6%), which passes the limit of 6% that was set beforehand, as do its trends. It had no case like this one, so this counts as unchecked."], "vertical_ionisation_energy_eV": {"ωB97M-V": 8.44, "PBE0-D3(BJ)": 8.12, "r²SCAN-D4": 7.92, "B2GP-PLYP-D3(BJ)": 8.27}, "Hartree–Fock_orbitals_[binding_eV,kinetic_eV,electrons]": [[8.6, 32.8, 2, "moved to the ionisation energy"], [9.1, 32.1, 4], [9.9, 28.5, 2], [12.1, 56.7, 2], [13.0, 54.9, 6], [14.3, 29.0, 2], [14.5, 36.8, 8], [15.2, 34.0, 8], [15.4, 30.7, 2], [16.9, 49.6, 4], [19.5, 26.1, 4], [20.4, 35.6, 8], [26.4, 41.2, 8], [32.1, 39.2, 4], [33.9, 72.8, 4], [44.7, 43.0, 6], [81.2, 33.1, 2], [305.8, 435.9, 20], [557.8, 794.4, 4]], "BEB_cross_section_Å²": {"10 eV": 0.606, "12 eV": 1.96, "15 eV": 4.32, "20 eV": 9.94, "30 eV": 18.7, "50 eV": 26.3, "70 eV": 28.2, "100 eV": 27.7, "200 eV": 22.4, "500 eV": 13.3, "1000 eV": 8.13}, "its_peak": {"eV": 78, "Å²": 28.3}, "BEB_rate_coefficient_for_Maxwellian_electrons_m³_per_s": {"kT = 2 eV": {"value": 9.7e-16, "with_the_methods'_highest_and_lowest_ionisation_energies": [9.7e-16, 1.1e-15]}, "kT = 3 eV": {"value": 6.6e-15, "with_the_methods'_highest_and_lowest_ionisation_energies": [6.6e-15, 7.2e-15]}, "kT = 5 eV": {"value": 3.9e-14, "with_the_methods'_highest_and_lowest_ionisation_energies": [3.9e-14, 4e-14]}, "kT = 10 eV": {"value": 1.9e-13, "with_the_methods'_highest_and_lowest_ionisation_energies": [1.9e-13, 2e-13]}}, "on_G₀W₀'s_levels": {"G₀W₀_levels_[binding_eV,kinetic_eV,electrons,make-up]": [[8.4, 36.8, 2, "81% C 2p"], [8.9, 38.2, 4, "74% C 2p"], [9.5, 30.7, 2, "85% C 2p"], [10.4, 53.3, 2, "79% O 2p"], [11.2, 53.8, 6, "78% O 2p"], [13.0, 31.5, 2, "84% C 2p"], [13.2, 37.2, 8, "78% C 2p"], [13.8, 34.9, 10, "69% C 2p, 21% H 1s"], [15.2, 53.0, 2, "65% O 2p"], [15.3, 43.7, 2, "50% O 2p, 26% C 2p"], [17.6, 26.7, 4, "56% C 2p, 30% H 1s"], [18.1, 36.4, 8, "49% C 2p, 25% C 2s"], [22.6, 42.0, 8, "54% C 2s, 29% C 2p"], [27.1, 40.6, 4, "60% C 2s, 23% C 2p"], [28.9, 72.6, 4, "70% O 2s"], [40.7, 42.9, 6, "95% Hf 5p", "DFT's"], [72.8, 33.6, 2, "96% Hf 5s", "DFT's"], [279.8, 435.4, 20, "99% C 1s", "DFT's"], [521.6, 793.9, 4, "100% O 1s", "DFT's"]], "BEB_cross_section_Å²": {"10 eV": 0.722, "12 eV": 2.34, "15 eV": 5.87, "20 eV": 12.8, "30 eV": 22.7, "50 eV": 30.9, "70 eV": 32.8, "100 eV": 32.0, "200 eV": 25.5, "500 eV": 15.1, "1000 eV": 9.15}, "its_peak": {"eV": 74, "Å²": 32.8}, "BEB_rate_coefficient_for_Maxwellian_electrons_m³_per_s": {"kT = 2 eV": 1.2e-15, "kT = 3 eV": 8.4e-15, "kT = 5 eV": 4.9e-14, "kT = 10 eV": 2.4e-13}, "agreement": "Its first level, at 8.43 eV, is within 1% of ωB97M-V's vertical ionisation energy. Its peak is 16% above that on Hartree–Fock's levels, and its rate at kT = 3 eV is 26% above theirs."}, "in_ωB97M-V": {"dipole_moment_D": 1.26, "mean_polarisability_Å³": 21.6}, "atoms_in_ωB97X-D3(BJ)_Å": "Hf 0.000 0.000 0.000; C -1.928 1.268 -1.031; C -2.418 0.686 0.174; C -2.439 -0.717 0.001; C -1.931 -1.010 -1.285; C -1.627 0.221 -1.929; H -1.806 2.333 -1.226; H -2.739 1.225 1.066; H -2.714 -1.449 0.758; H -1.793 -2.008 -1.703; H -1.205 0.337 -2.927; C 2.023 0.816 1.279; C 0.888 1.351 1.949; C 0.262 2.269 1.079; C 1.009 2.304 -0.134; C 2.106 1.424 0.005; H 2.710 0.066 1.671; H 0.542 1.077 2.945; H -0.634 2.849 1.298; H 0.787 2.915 -1.010; H 2.836 1.187 -0.766; O 1.175 -0.824 -1.387; H 0.873 -1.516 -1.979; O -0.099 -1.459 1.358; H 0.634 -1.681 1.936", "run_times": ["ωB97X-D3(BJ) relaxations of a neutral species, with its vibrations, and its single points in four functionals and with spin–orbit coupling, and its ions at that structure, its Hartree–Fock orbitals and its dipole in small fields, in PySCF (25 atoms): 2,370 s on 16 vCPUs (AMD EPYC).", "ωB97X-D3(BJ) single points of a neutral and its cation, with the neutral's Hartree–Fock orbitals and G0W0 levels, in PySCF (25 atoms): 265 s on 16 vCPUs (AMD EPYC)."]}